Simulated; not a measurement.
{"formula": "Zr2ZnSi", "space_group": "P2_1/m", "property": "plasma frequency and Fermi velocity", "method": {"name": "r²SCAN", "program": "The DFT code and BoltzTraP2 26.3.1", "known_error": "In our tests on 28 metals, its plasma frequencies missed the measured ones by 13% in the median and were mostly too high, most of all in the magnets Fe and FeSn, at 1.7 and 2.6 times the measured."}, "notes": ["BoltzTraP2 interpolated the bands from 392 irreducible k-points. The sums over the Fermi surface are at 300 K, without spin–orbit coupling. The plasma frequency is Drude's, unscreened. All electrons are taken to have one mean free path λ, which isn't calculated. Correlations that make electrons heavier are left out."], "structure": {"cell": {"a": 5.407, "b": 3.766, "c": 7.702, "beta": 110.05}, "sites": [["Zr", "2e", 0.2091, 0.25, 0.4249], ["Zr", "2e", 0.724, 0.25, 0.9307], ["Zn", "2e", 0.6302, 0.25, 0.2887], ["Si", "2e", 0.1385, 0.25, 0.7896]], "relaxed_in": "r²SCAN", "starting_structure": "a calculated one from the Alexandria database"}, "values": {"plasma_frequency_eV": 3.74, "rms_fermi_velocity_1e5_m_per_s": 4.04, "resistivity_times_mean_free_path_1e-16_ohm_m2": 14.9, "lowest_plasma_frequency_eV": 2.39, "highest_plasma_frequency_eV": 5.11, "resistivity_times_mean_free_path_along_best_axis_1e-16_ohm_m2": 7.74, "resistivity_times_mean_free_path_along_worst_axis_1e-16_ohm_m2": 38.4}, "ground_state": {"method": "r²SCAN", "program": "dft", "energy_above_hull_meV_per_atom": 38, "magnetic_order": "none"}, "notes_on_the_results": {"notes": ["The plasma frequency is 5.11 eV along b, 3.16 at 6° from a and 2.39 at 6° from the normal to the ab plane, with a root mean square of 3.74. On their own k-mesh, these sums have 0.60 states per eV and atom at the Fermi level.", "The resistivity times λ is 7.74 × 10⁻¹⁶ Ω m² along b, 21.5 at 10° from a and 38.4 at 10° from the normal to the ab plane, with a harmonic mean of 14.9."]}, "run_times": {"this_property": ["r²SCAN single point with band energies, 3 runs (8 atoms, 288 k-points): from 8 s (bands at 158 k-points) to 11 s (bands at 320 k-points) on 16 vCPUs (AMD EPYC), summing to 29 s.", "BoltzTraP2, band interpolation and Boltzmann transport, 2 runs (8 atoms, 5 bands): 4 s (158 irreducible k-points) and 5 s (392 irreducible k-points) on 4 vCPUs (AMD EPYC).", "Together these used 8.3 vCPU-minutes."]}}